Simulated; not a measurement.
{"formula": "Zr2CuZn3", "space_group": "P6_3/mmc", "property": "a calculation that gave no result", "of": {"calculation": "magnetocrystalline anisotropy", "settings": {"functional": "r2SCAN", "self-consistent": false}}, "method": {"name": "magnetocrystalline anisotropy, for the crystal as relaxed in r²SCAN", "program": "dft"}, "notes": ["The remaining notes are on the crystal's structure and ground state.", "r²SCAN can give a metal moments that are too large, or that the real one lacks, and can choose the wrong order."], "structure": {"cell": {"a": 5.19, "c": 8.33}, "sites": [["Zr", "4f", "1/3", "2/3", 0.063], ["Cu", "2a", 0, 0, 0], ["Zn", "6h", 0.8327, 0.6654, 0.25]], "relaxed_in": "r²SCAN", "starting_structure": "a calculated one from the Alexandria database"}, "ground_state": {"method": "r²SCAN", "program": "dft", "energy_above_hull_meV_per_atom": 21, "magnetic_order": "ferromagnetic"}, "notes_on_the_results": {"notes": ["The anisotropy is not settled, since the spins' response to spin–orbit coupling could not be solved."]}, "run_times": {"this_calculation": ["r²SCAN single point with force-theorem magnetic anisotropy, stopped by an error (12 atoms, 245 k-points, spin-polarised): 27 s on 16 vCPUs (Intel Xeon)."]}}